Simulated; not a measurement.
{"material": "amorphous Hf₀.₅Sc₀.₅O₁.₅N₀.₁₇ on GaN", "family": "amorphous insulators on GaN and silicon carbide", "design": {"channel": "GaN", "host": "Sc", "guest": "Hf", "share": 0.5, "nitrogen": 0.1}, "what": "one periodic stack of amorphous Hf₀.₅Sc₀.₅O₁.₅N₀.₁₇ and GaN(0001), with two interfaces", "formula": "Ga120Hf20Sc20H18N128O67", "method": "Quenched from the melt with the learned potential PET-MAD, and partly relaxed in r²SCAN with the channel's inner planes held. The barriers use this stack's line-up, HSE06 edges for the channel, and dielectric-dependent PBE0 edges for the vibrating glass. The channel is two mirrored halves, whose backs are capped with hydrogen and face each other across a gap.", "check_against_measurements": {"summary": "Barriers for holes were compared with 18 photoemission values from three groups, mostly of simple oxides on GaN. A change of insulator within one group's values was 0.63 eV off, against 1.03 eV for predicting no change, but among the metal oxides alone it was hardly better than predicting no change. Barriers for electrons failed the same check (1.6 eV off, no better than no change), and oxynitrides, the interface's own dipole and the other properties are unchecked.", "properties": {"barrier for holes": {"bar": "missed, with an error in a change of 0.63 eV, where 0.5 was allowed and predicting no change gives 1.03", "least_change_taken_as_resolved": "0.65 eV"}}, "failed": {"barrier for electrons": "an error in a change of 1.63 eV, against a bar of 0.50 and 1.60 for predicting no change"}}, "known_limit": "Against 12 measured cases on GaN and SiC, ten of this method's conduction edges were within about 0.8 eV, as often high as low. MgO's was about 3 eV too low, and that of an oxide of Al and Ti 1.5 eV too high. So a change in the barrier for electrons between insulators was no better than predicting none.", "caveats": ["By our own rule, a cell is partly crystallised if its cations' strongest Bragg peak is over half a perfect crystal's. Glassy ones have 0.15 to 0.4 of it, and some lie between.", "The hybrid's gaps of these glasses can miss those of real films by about 2 eV either way. Silica's is 9.9 eV against a measured 8.9 (Afanas'ev and Stesmans, 2000), and MgO's barriers on GaN are 2.3 eV for holes and 0.1 for electrons, against a measured 1.2 and 2.8 (Supardan and colleagues, 2019)."], "against_photoemission": "This very pair wasn't compared. In the check's HfO₂ on GaN, the barrier for holes is 0.31 eV above the median of 2 series of measurements (whose values span 1.3 eV). Nitrogen moves the valence edge, and this design may miss by another amount.", "quench_ps": 13.8, "partly_crystallised": false, "strongest_bragg_peak_of_the_cations": 0.347, "barriers_ev": {"electrons": 2.052, "holes": -0.151}, "r2scan_gap_at_one_k_point_ev": 1.236, "largest_force_left_ev_angstrom": 0.119, "structure_from_learned_potential": {"lattice_angstrom": [[9.567, 5.524, 0.0], [-9.567, 5.524, 0.0], [0.0, 0.0, 44.411]], "sites_fractional": [["Ga", 0.0074, 0.5017, 0.6321], ["Ga", 0.1639, 0.8302, 0.631], ["Ga", 0.0002, 0.0001, 0.6327], ["Ga", 0.1672, 0.3339, 0.632], ["Ga", 0.3365, 0.6744, 0.632], ["Ga", 0.3336, 0.1634, 0.6302], ["Ga", 0.4989, 0.4988, 0.6315], ["Ga", 0.6677, 0.8344, 0.6321], ["Ga", 0.5017, 0.0003, 0.6312], ["Ga", 0.6664, 0.3366, 0.6304], ["Ga", 0.8331, 0.6657, 0.6309], ["Ga", 0.8377, 0.166, 0.6321], ["N", 0.1686, 0.6679, 0.6162], ["N", 0.333, 0.9963, 0.6171], ["N", 0.1658, 0.1664, 0.6175], ["N", 0.3336, 0.5031, 0.6184], ["N", 0.5043, 0.8364, 0.6171], ["N", 0.4992, 0.3331, 0.6163], ["N", 0.666, 0.665, 0.6176], ["N", 0.8343, 0.9999, 0.6172], ["N", 0.6697, 0.1688, 0.6182], ["N", 0.838, 0.5013, 0.6178], ["N", 0.9987, 0.8333, 0.6176], ["N", 0.0019, 0.3335, 0.6176], ["Ga", 0.1668, 0.6667, 0.573], ["Ga", 0.3333, 0.9993, 0.5731], ["Ga", 0.166, 0.1665, 0.5734], ["Ga", 0.3333, 0.5008, 0.5737], ["Ga", 0.5005, 0.8337, 0.5733], ["Ga", 0.4999, 0.3336, 0.5728], ["Ga", 0.6666, 0.6666, 0.5734], ["Ga", 0.8334, 0.9998, 0.5735], ["Ga", 0.6674, 0.1668, 0.5736], ["Ga", 0.8346, 0.5002, 0.5734], ["Ga", 0.0, 0.8338, 0.5733], ["Ga", 0.0003, 0.3331, 0.5735], ["N", 0.0, 0.5, 0.5589], ["N", 0.1667, 0.8333, 0.5589], ["N", 0.0, 0.0, 0.5589], ["N", 0.1667, 0.3333, 0.5589], ["N", 0.3333, 0.6667, 0.5589], ["N", 0.3333, 0.1667, 0.5589], ["N", 0.5, 0.5, 0.5589], ["N", 0.6667, 0.8333, 0.5589], ["N", 0.5, 0.0, 0.5589], ["N", 0.6667, 0.3333, 0.5589], ["N", 0.8333, 0.6667, 0.5589], ["N", 0.8333, 0.1667, 0.5589], ["Ga", 0.0, 0.5, 0.5148], ["Ga", 0.1667, 0.8333, 0.5148], ["Ga", 0.0, 0.0, 0.5148], ["Ga", 0.1667, 0.3333, 0.5148], ["Ga", 0.3333, 0.6667, 0.5148], ["Ga", 0.3333, 0.1667, 0.5148], ["Ga", 0.5, 0.5, 0.5148], ["Ga", 0.6667, 0.8333, 0.5148], ["Ga", 0.5, 0.0, 0.5148], ["Ga", 0.6667, 0.3333, 0.5148], ["Ga", 0.8333, 0.6667, 0.5148], ["Ga", 0.8333, 0.1667, 0.5148], ["N", 0.1667, 0.6667, 0.5004], ["N", 0.3333, 1.0, 0.5004], ["N", 0.1667, 0.1667, 0.5004], ["N", 0.3333, 0.5, 0.5004], ["N", 0.5, 0.8333, 0.5004], ["N", 0.5, 0.3333, 0.5004], ["N", 0.6667, 0.6667, 0.5004], ["N", 0.8333, 1.0, 0.5004], ["N", 0.6667, 0.1667, 0.5004], ["N", 0.8333, 0.5, 0.5004], ["N", 0.0, 0.8333, 0.5004], ["N", 1.0, 0.3333, 0.5004], ["Ga", 0.1667, 0.6667, 0.4563], ["Ga", 0.3333, 1.0, 0.4563], ["Ga", 0.1667, 0.1667, 0.4563], ["Ga", 0.3333, 0.5, 0.4563], ["Ga", 0.5, 0.8333, 0.4563], ["Ga", 0.5, 0.3333, 0.4563], ["Ga", 0.6667, 0.6667, 0.4563], ["Ga", 0.8333, 1.0, 0.4563], ["Ga", 0.6667, 0.1667, 0.4563], ["Ga", 0.8333, 0.5, 0.4563], ["Ga", 0.0, 0.8333, 0.4563], ["Ga", 1.0, 0.3333, 0.4563], ["N", 0.0, 0.5, 0.4419], ["N", 0.1667, 0.8333, 0.4419], ["N", 0.0, 0.0, 0.4419], ["N", 0.1667, 0.3333, 0.4419], ["N", 0.3333, 0.6667, 0.4419], ["N", 0.3333, 0.1667, 0.4419], ["N", 0.5, 0.5, 0.4419], ["N", 0.6667, 0.8333, 0.4419], ["N", 0.5, 0.0, 0.4419], ["N", 0.6667, 0.3333, 0.4419], ["N", 0.8333, 0.6667, 0.4419], ["N", 0.8333, 0.1667, 0.4419], ["Ga", 0.0, 0.5, 0.3979], ["Ga", 0.1667, 0.8333, 0.3979], ["Ga", 0.0, 0.0, 0.3979], ["Ga", 0.1667, 0.3333, 0.3979], ["Ga", 0.3333, 0.6667, 0.3979], ["Ga", 0.3333, 0.1667, 0.3979], ["Ga", 0.5, 0.5, 0.3979], ["Ga", 0.6667, 0.8333, 0.3979], ["Ga", 0.5, 0.0, 0.3979], ["Ga", 0.6667, 0.3333, 0.3979], ["Ga", 0.8333, 0.6667, 0.3979], ["Ga", 0.8333, 0.1667, 0.3979], ["N", 0.1667, 0.6667, 0.3834], ["N", 0.3333, 1.0, 0.3834], ["N", 0.1667, 0.1667, 0.3834], ["N", 0.3333, 0.5, 0.3834], ["N", 0.5, 0.8333, 0.3834], ["N", 0.5, 0.3333, 0.3834], ["N", 0.6667, 0.6667, 0.3834], ["N", 0.8333, 1.0, 0.3834], ["N", 0.6667, 0.1667, 0.3834], ["N", 0.8333, 0.5, 0.3834], ["N", 0.0, 0.8333, 0.3834], ["N", 1.0, 0.3333, 0.3834], ["H", 0.3333, 1.0, 0.3605], ["H", 0.1667, 0.1667, 0.3605], ["H", 0.3333, 0.5, 0.3605], ["H", 0.5, 0.8333, 0.3605], ["H", 0.6667, 0.6667, 0.3605], ["H", 0.6667, 0.1667, 0.3605], ["H", 0.8333, 0.5, 0.3605], ["H", 0.0, 0.8333, 0.3605], ["H", 1.0, 0.3333, 0.3605], ["Ga", 0.9982, 0.5015, 0.0008], ["Ga", 0.1606, 0.8363, 0.9981], ["Ga", 0.0006, 0.0012, 0.0015], ["Ga", 0.1614, 0.3315, 0.9997], ["Ga", 0.3305, 0.6661, 0.0079], ["Ga", 0.3345, 0.1725, 0.9979], ["Ga", 0.5013, 0.5, 0.9999], ["Ga", 0.6674, 0.8349, 0.0071], ["Ga", 0.4978, 0.0071, 0.9979], ["Ga", 0.6672, 0.3345, 0.9974], ["Ga", 0.8341, 0.668, 0.0025], ["Ga", 0.8346, 0.1729, 0.0], ["N", 0.1668, 0.6722, 0.0144], ["N", 0.3285, 0.001, 0.013], ["N", 0.167, 0.1682, 0.0145], ["N", 0.3322, 0.4993, 0.014], ["N", 0.4991, 0.8369, 0.013], ["N", 0.5017, 0.3352, 0.0145], ["N", 0.6644, 0.6676, 0.0156], ["N", 0.8323, 0.0031, 0.0147], ["N", 0.6659, 0.1677, 0.014], ["N", 0.8313, 0.5002, 0.015], ["N", 0.9982, 0.835, 0.0158], ["N", 0.0013, 0.3371, 0.0155], ["Ga", 0.1642, 0.6675, 0.0592], ["Ga", 0.3322, 0.0007, 0.0574], ["Ga", 0.168, 0.167, 0.0583], ["Ga", 0.3329, 0.4973, 0.0591], ["Ga", 0.5003, 0.836, 0.0598], ["Ga", 0.5007, 0.3327, 0.058], ["Ga", 0.6663, 0.6651, 0.0597], ["Ga", 0.8355, 0.0027, 0.0594], ["Ga", 0.6668, 0.1678, 0.0578], ["Ga", 0.8321, 0.4987, 0.0586], ["Ga", 0.0005, 0.8337, 0.0591], ["Ga", 0.0005, 0.3339, 0.0588], ["N", 0.0, 0.5, 0.0729], ["N", 0.1667, 0.8333, 0.0729], ["N", 0.0, 0.0, 0.0729], ["N", 0.1667, 0.3333, 0.0729], ["N", 0.3333, 0.6667, 0.0729], ["N", 0.3333, 0.1667, 0.0729], ["N", 0.5, 0.5, 0.0729], ["N", 0.6667, 0.8333, 0.0729], ["N", 0.5, 0.0, 0.0729], ["N", 0.6667, 0.3333, 0.0729], ["N", 0.8333, 0.6667, 0.0729], ["N", 0.8333, 0.1667, 0.0729], ["Ga", 0.0, 0.5, 0.117], ["Ga", 0.1667, 0.8333, 0.117], ["Ga", 0.0, 0.0, 0.117], ["Ga", 0.1667, 0.3333, 0.117], ["Ga", 0.3333, 0.6667, 0.117], ["Ga", 0.3333, 0.1667, 0.117], ["Ga", 0.5, 0.5, 0.117], ["Ga", 0.6667, 0.8333, 0.117], ["Ga", 0.5, 0.0, 0.117], ["Ga", 0.6667, 0.3333, 0.117], ["Ga", 0.8333, 0.6667, 0.117], ["Ga", 0.8333, 0.1667, 0.117], ["N", 0.1667, 0.6667, 0.1314], ["N", 0.3333, 1.0, 0.1314], ["N", 0.1667, 0.1667, 0.1314], ["N", 0.3333, 0.5, 0.1314], ["N", 0.5, 0.8333, 0.1314], ["N", 0.5, 0.3333, 0.1314], ["N", 0.6667, 0.6667, 0.1314], ["N", 0.8333, 1.0, 0.1314], ["N", 0.6667, 0.1667, 0.1314], ["N", 0.8333, 0.5, 0.1314], ["N", 0.0, 0.8333, 0.1314], ["N", 1.0, 0.3333, 0.1314], ["Ga", 0.1667, 0.6667, 0.1754], ["Ga", 0.3333, 1.0, 0.1754], ["Ga", 0.1667, 0.1667, 0.1754], ["Ga", 0.3333, 0.5, 0.1754], ["Ga", 0.5, 0.8333, 0.1754], ["Ga", 0.5, 0.3333, 0.1754], ["Ga", 0.6667, 0.6667, 0.1754], ["Ga", 0.8333, 1.0, 0.1754], ["Ga", 0.6667, 0.1667, 0.1754], ["Ga", 0.8333, 0.5, 0.1754], ["Ga", 0.0, 0.8333, 0.1754], ["Ga", 1.0, 0.3333, 0.1754], ["N", 0.0, 0.5, 0.1899], ["N", 0.1667, 0.8333, 0.1899], ["N", 0.0, 0.0, 0.1899], ["N", 0.1667, 0.3333, 0.1899], ["N", 0.3333, 0.6667, 0.1899], ["N", 0.3333, 0.1667, 0.1899], ["N", 0.5, 0.5, 0.1899], ["N", 0.6667, 0.8333, 0.1899], ["N", 0.5, 0.0, 0.1899], ["N", 0.6667, 0.3333, 0.1899], ["N", 0.8333, 0.6667, 0.1899], ["N", 0.8333, 0.1667, 0.1899], ["Ga", 0.0, 0.5, 0.2339], ["Ga", 0.1667, 0.8333, 0.2339], ["Ga", 0.0, 0.0, 0.2339], ["Ga", 0.1667, 0.3333, 0.2339], ["Ga", 0.3333, 0.6667, 0.2339], ["Ga", 0.3333, 0.1667, 0.2339], ["Ga", 0.5, 0.5, 0.2339], ["Ga", 0.6667, 0.8333, 0.2339], ["Ga", 0.5, 0.0, 0.2339], ["Ga", 0.6667, 0.3333, 0.2339], ["Ga", 0.8333, 0.6667, 0.2339], ["Ga", 0.8333, 0.1667, 0.2339], ["N", 0.1667, 0.6667, 0.2483], ["N", 0.3333, 1.0, 0.2483], ["N", 0.1667, 0.1667, 0.2483], ["N", 0.3333, 0.5, 0.2483], ["N", 0.5, 0.8333, 0.2483], ["N", 0.5, 0.3333, 0.2483], ["N", 0.6667, 0.6667, 0.2483], ["N", 0.8333, 1.0, 0.2483], ["N", 0.6667, 0.1667, 0.2483], ["N", 0.8333, 0.5, 0.2483], ["N", 0.0, 0.8333, 0.2483], ["N", 1.0, 0.3333, 0.2483], ["H", 0.3333, 1.0, 0.2713], ["H", 0.1667, 0.1667, 0.2713], ["H", 0.3333, 0.5, 0.2713], ["H", 0.5, 0.8333, 0.2713], ["H", 0.6667, 0.6667, 0.2713], ["H", 0.6667, 0.1667, 0.2713], ["H", 0.8333, 0.5, 0.2713], ["H", 0.0, 0.8333, 0.2713], ["H", 1.0, 0.3333, 0.2713], ["O", 0.6369, 0.1677, 0.8344], ["Sc", 0.1627, 0.4124, 0.8785], ["Hf", 0.8415, 0.367, 0.7533], ["O", 0.0401, 0.693, 0.8379], ["Sc", 0.1286, 0.4124, 0.76], ["O", 0.8948, 0.8185, 0.8534], ["O", 0.6244, 0.1836, 0.8953], ["O", 0.6064, 0.8395, 0.7483], ["O", 0.4834, 0.3465, 0.7261], ["O", 0.8475, 0.4266, 0.8483], ["O", 0.2952, 0.77, 0.905], ["O", 0.4734, 0.2796, 0.8423], ["O", 0.9339, 0.5506, 0.784], ["O", 0.7905, 0.0555, 0.7941], ["O", 0.6976, 0.6595, 0.7269], ["Sc", 0.1475, 0.0444, 0.8816], ["O", 0.8271, 0.6578, 0.6747], ["N", 0.6659, 0.1613, 0.7352], ["Hf", 0.6802, 0.5105, 0.9343], ["O", 0.2901, 0.4594, 0.7298], ["O", 0.9799, 0.991, 0.6743], ["N", 0.2366, 0.9913, 0.8454], ["O", 0.6201, 0.8473, 0.9093], ["Sc", 0.3429, 0.3655, 0.9326], ["Hf", 0.649, 0.4873, 0.7016], ["O", 0.8805, 0.9767, 0.7287], ["N", 0.943, 0.2432, 0.7389], ["Sc", 0.3706, 0.3707, 0.7614], ["Hf", 0.4193, 0.7926, 0.7661], ["Hf", 0.0159, 0.8802, 0.8147], ["O", 0.6764, 0.8254, 0.6731], ["O", 0.2361, 0.6041, 0.8512], ["Hf", 0.2769, 0.2114, 0.8211], ["O", 0.8416, 0.1687, 0.6742], ["O", 0.0694, 0.0539, 0.7894], ["Sc", 0.1163, 0.6623, 0.9267], ["O", 0.1121, 0.8112, 0.9578], ["Hf", 0.9953, 0.1889, 0.8096], ["O", 0.8184, 0.6784, 0.9614], ["Sc", 0.6799, 0.183, 0.6897], ["O", 0.0085, 0.5118, 0.9603], ["Hf", 0.8768, 0.6276, 0.8703], ["O", 0.9883, 0.9943, 0.96], ["O", 0.8708, 0.1947, 0.9598], ["Sc", 0.3524, 0.5635, 0.8149], ["Hf", 0.8182, 0.8272, 0.6973], ["O", 0.3272, 0.0257, 0.7303], ["Sc", 0.7977, 0.2151, 0.867], ["O", 0.774, 0.6964, 0.9045], ["Sc", 0.9835, 0.6342, 0.6975], ["O", 0.5134, 0.5105, 0.9589], ["O", 0.4905, 0.4724, 0.6734], ["Sc", 0.6008, 0.9641, 0.8218], ["O", 0.1745, 0.2396, 0.9034], ["O", 0.5051, 0.0131, 0.6737], ["O", 0.0415, 0.5199, 0.6731], ["O", 0.5164, 0.3895, 0.907], ["Hf", 0.9592, 0.8261, 0.9324], ["O", 0.0482, 0.5208, 0.7327], ["O", 0.4978, 0.5284, 0.7865], ["O", 0.5693, 0.6961, 0.86], ["Sc", 0.9988, 0.1646, 0.7021], ["Hf", 0.104, 0.6915, 0.762], ["O", 0.8393, 0.5079, 0.909], ["Hf", 0.7649, 0.0518, 0.7497], ["O", 0.8398, 0.78, 0.792], ["O", 0.9569, 0.343, 0.7913], ["O", 0.8058, 0.4736, 0.7208], ["O", 0.1765, 0.1745, 0.7257], ["Hf", 0.0022, 0.1584, 0.9326], ["O", 0.6651, 0.3277, 0.7798], ["Sc", 0.0345, 0.5059, 0.8215], ["O", 0.5152, 0.7643, 0.8041], ["Hf", 0.7593, 0.8585, 0.878], ["O", 0.3404, 0.7083, 0.6726], ["N", 0.2892, 0.7535, 0.7294], ["O", 0.171, 0.3322, 0.6751], ["O", 0.3409, 0.0877, 0.9001], ["Sc", 0.4587, 0.1005, 0.8632], ["Hf", 0.4442, 0.7343, 0.8889], ["Sc", 0.4932, 0.1425, 0.7594], ["O", 0.9495, 0.9781, 0.9049], ["O", 0.4879, 0.0189, 0.9576], ["Hf", 0.4992, 0.1659, 0.9318], ["O", 0.0849, 0.1152, 0.8433], ["Hf", 0.67, 0.3639, 0.8234], ["O", 0.903, 0.2201, 0.9039], ["Sc", 0.1358, 0.9931, 0.7483], ["O", 0.4834, 0.9797, 0.7839], ["O", 0.3241, 0.154, 0.6711], ["Sc", 0.2188, 0.5585, 0.6997], ["Sc", 0.6642, 0.7092, 0.7716], ["O", 0.007, 0.3132, 0.8457], ["O", 0.7585, 0.0159, 0.8544], ["O", 0.4404, 0.8965, 0.8567], ["Sc", 0.5056, 0.4833, 0.8679], ["O", 0.367, 0.5302, 0.9013], ["N", 0.0637, 0.7881, 0.8966], ["Sc", 0.8745, 0.3609, 0.9317], ["O", 0.1493, 0.8163, 0.673], ["O", 0.1655, 0.3149, 0.9585], ["Hf", 0.3205, 0.2964, 0.695], ["O", 0.3242, 0.4009, 0.8459], ["O", 0.6893, 0.5335, 0.8473], ["Hf", 0.2166, 0.804, 0.8631], ["O", 0.3594, 0.2069, 0.957], ["N", 0.2038, 0.331, 0.7934], ["O", 0.3647, 0.2013, 0.782], ["N", 0.6767, 0.3408, 0.9549], ["O", 0.1464, 0.868, 0.7833], ["N", 0.2281, 0.6195, 0.7865], ["Hf", 0.3236, 0.8963, 0.6973], ["O", 0.0321, 0.788, 0.7292], ["O", 0.0714, 0.486, 0.9052], ["O", 0.6638, 0.3425, 0.6722]]}, "structure_after_r2scan": {"lattice_angstrom": [[9.567, 5.524, 0.0], [-9.567, 5.524, 0.0], [0.0, 0.0, 44.411]], "sites_fractional": [["Ga", 0.0066, 0.5008, 0.6324], ["Ga", 0.163, 0.8289, 0.6313], ["Ga", 0.9986, 0.9984, 0.6325], ["Ga", 0.1659, 0.3322, 0.632], ["Ga", 0.3349, 0.6728, 0.6321], ["Ga", 0.3323, 0.1623, 0.6301], ["Ga", 0.4979, 0.4975, 0.6317], ["Ga", 0.6661, 0.8326, 0.6317], ["Ga", 0.5005, 0.999, 0.6312], ["Ga", 0.6651, 0.3355, 0.6304], ["Ga", 0.8323, 0.6643, 0.6311], ["Ga", 0.8365, 0.1649, 0.632], ["N", 0.1674, 0.6668, 0.6161], ["N", 0.332, 0.9952, 0.617], ["N", 0.1645, 0.1651, 0.6173], ["N", 0.3326, 0.5018, 0.6184], ["N", 0.5027, 0.8351, 0.6169], ["N", 0.498, 0.332, 0.6162], ["N", 0.6653, 0.6634, 0.6175], ["N", 0.833, 0.9986, 0.617], ["N", 0.6685, 0.1676, 0.618], ["N", 0.8372, 0.5003, 0.6178], ["N", 0.9979, 0.8319, 0.6175], ["N", 0.001, 0.3326, 0.6175], ["Ga", 0.1668, 0.6667, 0.5731], ["Ga", 0.3331, 0.999, 0.5732], ["Ga", 0.1658, 0.1665, 0.5735], ["Ga", 0.3331, 0.5005, 0.574], ["Ga", 0.5004, 0.8335, 0.5733], ["Ga", 0.4997, 0.3335, 0.5729], ["Ga", 0.6664, 0.6663, 0.5735], ["Ga", 0.8334, 0.9999, 0.5735], ["Ga", 0.6672, 0.1666, 0.5737], ["Ga", 0.8347, 0.5004, 0.5736], ["Ga", 0.9999, 0.8336, 0.5735], ["Ga", 0.0003, 0.3334, 0.5736], ["N", 0.0, 0.5, 0.5589], ["N", 0.1667, 0.8333, 0.5589], ["N", 0.0, 0.0, 0.5589], ["N", 0.1667, 0.3333, 0.5589], ["N", 0.3333, 0.6667, 0.5589], ["N", 0.3333, 0.1667, 0.5589], ["N", 0.5, 0.5, 0.5589], ["N", 0.6667, 0.8333, 0.5589], ["N", 0.5, 0.0, 0.5589], ["N", 0.6667, 0.3333, 0.5589], ["N", 0.8333, 0.6667, 0.5589], ["N", 0.8333, 0.1667, 0.5589], ["Ga", 0.0, 0.5, 0.5148], ["Ga", 0.1667, 0.8333, 0.5148], ["Ga", 0.0, 0.0, 0.5148], ["Ga", 0.1667, 0.3333, 0.5148], ["Ga", 0.3333, 0.6667, 0.5148], ["Ga", 0.3333, 0.1667, 0.5148], ["Ga", 0.5, 0.5, 0.5148], ["Ga", 0.6667, 0.8333, 0.5148], ["Ga", 0.5, 0.0, 0.5148], ["Ga", 0.6667, 0.3333, 0.5148], ["Ga", 0.8333, 0.6667, 0.5148], ["Ga", 0.8333, 0.1667, 0.5148], ["N", 0.1667, 0.6667, 0.5004], ["N", 0.3333, 1.0, 0.5004], ["N", 0.1667, 0.1667, 0.5004], ["N", 0.3333, 0.5, 0.5004], ["N", 0.5, 0.8333, 0.5004], ["N", 0.5, 0.3333, 0.5004], ["N", 0.6667, 0.6667, 0.5004], ["N", 0.8333, 1.0, 0.5004], ["N", 0.6667, 0.1667, 0.5004], ["N", 0.8333, 0.5, 0.5004], ["N", 0.0, 0.8333, 0.5004], ["N", 1.0, 0.3333, 0.5004], ["Ga", 0.1667, 0.6667, 0.4563], ["Ga", 0.3333, 1.0, 0.4563], ["Ga", 0.1667, 0.1667, 0.4563], ["Ga", 0.3333, 0.5, 0.4563], ["Ga", 0.5, 0.8333, 0.4563], ["Ga", 0.5, 0.3333, 0.4563], ["Ga", 0.6667, 0.6667, 0.4563], ["Ga", 0.8333, 1.0, 0.4563], ["Ga", 0.6667, 0.1667, 0.4563], ["Ga", 0.8333, 0.5, 0.4563], ["Ga", 0.0, 0.8333, 0.4563], ["Ga", 1.0, 0.3333, 0.4563], ["N", 0.0, 0.5, 0.4419], ["N", 0.1667, 0.8333, 0.4419], ["N", 0.0, 0.0, 0.4419], ["N", 0.1667, 0.3333, 0.4419], ["N", 0.3333, 0.6667, 0.4419], ["N", 0.3333, 0.1667, 0.4419], ["N", 0.5, 0.5, 0.4419], ["N", 0.6667, 0.8333, 0.4419], ["N", 0.5, 0.0, 0.4419], ["N", 0.6667, 0.3333, 0.4419], ["N", 0.8333, 0.6667, 0.4419], ["N", 0.8333, 0.1667, 0.4419], ["Ga", 0.0, 0.5, 0.3979], ["Ga", 0.1667, 0.8333, 0.3979], ["Ga", 0.0, 0.0, 0.3979], ["Ga", 0.1667, 0.3333, 0.3979], ["Ga", 0.3333, 0.6667, 0.3979], ["Ga", 0.3333, 0.1667, 0.3979], ["Ga", 0.5, 0.5, 0.3979], ["Ga", 0.6667, 0.8333, 0.3979], ["Ga", 0.5, 0.0, 0.3979], ["Ga", 0.6667, 0.3333, 0.3979], ["Ga", 0.8333, 0.6667, 0.3979], ["Ga", 0.8333, 0.1667, 0.3979], ["N", 0.1667, 0.6667, 0.3834], ["N", 0.3333, 1.0, 0.3834], ["N", 0.1667, 0.1667, 0.3834], ["N", 0.3333, 0.5, 0.3834], ["N", 0.5, 0.8333, 0.3834], ["N", 0.5, 0.3333, 0.3834], ["N", 0.6667, 0.6667, 0.3834], ["N", 0.8333, 1.0, 0.3834], ["N", 0.6667, 0.1667, 0.3834], ["N", 0.8333, 0.5, 0.3834], ["N", 0.0, 0.8333, 0.3834], ["N", 1.0, 0.3333, 0.3834], ["H", 0.3333, 1.0, 0.3605], ["H", 0.1667, 0.1667, 0.3605], ["H", 0.3333, 0.5, 0.3605], ["H", 0.5, 0.8333, 0.3605], ["H", 0.6667, 0.6667, 0.3605], ["H", 0.6667, 0.1667, 0.3605], ["H", 0.8333, 0.5, 0.3605], ["H", 0.0, 0.8333, 0.3605], ["H", 1.0, 0.3333, 0.3605], ["Ga", 0.9998, 0.5007, 0.0002], ["Ga", 0.1614, 0.835, 0.9975], ["Ga", 0.0023, 0.0007, 0.0013], ["Ga", 0.1621, 0.3306, 0.9991], ["Ga", 0.3319, 0.6661, 0.0072], ["Ga", 0.3361, 0.1721, 0.9976], ["Ga", 0.5025, 0.4994, 0.9995], ["Ga", 0.669, 0.8346, 0.0069], ["Ga", 0.4991, 0.007, 0.9976], ["Ga", 0.6687, 0.3343, 0.9969], ["Ga", 0.8353, 0.6679, 0.0023], ["Ga", 0.8355, 0.1722, 0.9997], ["N", 0.168, 0.6715, 0.0143], ["N", 0.3294, 0.0004, 0.0129], ["N", 0.1686, 0.168, 0.0144], ["N", 0.3333, 0.4992, 0.0138], ["N", 0.5005, 0.8368, 0.0132], ["N", 0.503, 0.335, 0.0145], ["N", 0.6652, 0.667, 0.0156], ["N", 0.8341, 0.0027, 0.0147], ["N", 0.6671, 0.1673, 0.014], ["N", 0.8335, 0.5004, 0.0149], ["N", 0.9995, 0.8347, 0.0158], ["N", 0.0024, 0.3364, 0.0154], ["Ga", 0.1642, 0.6675, 0.0588], ["Ga", 0.332, 0.0005, 0.057], ["Ga", 0.1682, 0.1671, 0.058], ["Ga", 0.333, 0.4973, 0.0587], ["Ga", 0.5002, 0.8361, 0.0594], ["Ga", 0.5007, 0.3324, 0.0577], ["Ga", 0.6664, 0.6648, 0.0595], ["Ga", 0.8356, 0.0028, 0.0591], ["Ga", 0.6669, 0.1678, 0.0576], ["Ga", 0.8323, 0.4985, 0.0582], ["Ga", 0.0005, 0.8337, 0.0588], ["Ga", 0.0006, 0.3339, 0.0585], ["N", 0.0, 0.5, 0.0729], ["N", 0.1667, 0.8333, 0.0729], ["N", 0.0, 0.0, 0.0729], ["N", 0.1667, 0.3333, 0.0729], ["N", 0.3333, 0.6667, 0.0729], ["N", 0.3333, 0.1667, 0.0729], ["N", 0.5, 0.5, 0.0729], ["N", 0.6667, 0.8333, 0.0729], ["N", 0.5, 0.0, 0.0729], ["N", 0.6667, 0.3333, 0.0729], ["N", 0.8333, 0.6667, 0.0729], ["N", 0.8333, 0.1667, 0.0729], ["Ga", 0.0, 0.5, 0.117], ["Ga", 0.1667, 0.8333, 0.117], ["Ga", 0.0, 0.0, 0.117], ["Ga", 0.1667, 0.3333, 0.117], ["Ga", 0.3333, 0.6667, 0.117], ["Ga", 0.3333, 0.1667, 0.117], ["Ga", 0.5, 0.5, 0.117], ["Ga", 0.6667, 0.8333, 0.117], ["Ga", 0.5, 0.0, 0.117], ["Ga", 0.6667, 0.3333, 0.117], ["Ga", 0.8333, 0.6667, 0.117], ["Ga", 0.8333, 0.1667, 0.117], ["N", 0.1667, 0.6667, 0.1314], ["N", 0.3333, 1.0, 0.1314], ["N", 0.1667, 0.1667, 0.1314], ["N", 0.3333, 0.5, 0.1314], ["N", 0.5, 0.8333, 0.1314], ["N", 0.5, 0.3333, 0.1314], ["N", 0.6667, 0.6667, 0.1314], ["N", 0.8333, 1.0, 0.1314], ["N", 0.6667, 0.1667, 0.1314], ["N", 0.8333, 0.5, 0.1314], ["N", 0.0, 0.8333, 0.1314], ["N", 1.0, 0.3333, 0.1314], ["Ga", 0.1667, 0.6667, 0.1754], ["Ga", 0.3333, 1.0, 0.1754], ["Ga", 0.1667, 0.1667, 0.1754], ["Ga", 0.3333, 0.5, 0.1754], ["Ga", 0.5, 0.8333, 0.1754], ["Ga", 0.5, 0.3333, 0.1754], ["Ga", 0.6667, 0.6667, 0.1754], ["Ga", 0.8333, 1.0, 0.1754], ["Ga", 0.6667, 0.1667, 0.1754], ["Ga", 0.8333, 0.5, 0.1754], ["Ga", 0.0, 0.8333, 0.1754], ["Ga", 1.0, 0.3333, 0.1754], ["N", 0.0, 0.5, 0.1899], ["N", 0.1667, 0.8333, 0.1899], ["N", 0.0, 0.0, 0.1899], ["N", 0.1667, 0.3333, 0.1899], ["N", 0.3333, 0.6667, 0.1899], ["N", 0.3333, 0.1667, 0.1899], ["N", 0.5, 0.5, 0.1899], ["N", 0.6667, 0.8333, 0.1899], ["N", 0.5, 0.0, 0.1899], ["N", 0.6667, 0.3333, 0.1899], ["N", 0.8333, 0.6667, 0.1899], ["N", 0.8333, 0.1667, 0.1899], ["Ga", 0.0, 0.5, 0.2339], ["Ga", 0.1667, 0.8333, 0.2339], ["Ga", 0.0, 0.0, 0.2339], ["Ga", 0.1667, 0.3333, 0.2339], ["Ga", 0.3333, 0.6667, 0.2339], ["Ga", 0.3333, 0.1667, 0.2339], ["Ga", 0.5, 0.5, 0.2339], ["Ga", 0.6667, 0.8333, 0.2339], ["Ga", 0.5, 0.0, 0.2339], ["Ga", 0.6667, 0.3333, 0.2339], ["Ga", 0.8333, 0.6667, 0.2339], ["Ga", 0.8333, 0.1667, 0.2339], ["N", 0.1667, 0.6667, 0.2483], ["N", 0.3333, 1.0, 0.2483], ["N", 0.1667, 0.1667, 0.2483], ["N", 0.3333, 0.5, 0.2483], ["N", 0.5, 0.8333, 0.2483], ["N", 0.5, 0.3333, 0.2483], ["N", 0.6667, 0.6667, 0.2483], ["N", 0.8333, 1.0, 0.2483], ["N", 0.6667, 0.1667, 0.2483], ["N", 0.8333, 0.5, 0.2483], ["N", 0.0, 0.8333, 0.2483], ["N", 1.0, 0.3333, 0.2483], ["H", 0.3333, 1.0, 0.2713], ["H", 0.1667, 0.1667, 0.2713], ["H", 0.3333, 0.5, 0.2713], ["H", 0.5, 0.8333, 0.2713], ["H", 0.6667, 0.6667, 0.2713], ["H", 0.6667, 0.1667, 0.2713], ["H", 0.8333, 0.5, 0.2713], ["H", 0.0, 0.8333, 0.2713], ["H", 1.0, 0.3333, 0.2713], ["O", 0.641, 0.1642, 0.8343], ["Sc", 0.1629, 0.4043, 0.8781], ["Hf", 0.8421, 0.3646, 0.7534], ["O", 0.044, 0.6891, 0.8387], ["Sc", 0.1279, 0.4086, 0.7604], ["O", 0.892, 0.8121, 0.853], ["O", 0.6297, 0.185, 0.8954], ["O", 0.6039, 0.8337, 0.7479], ["O", 0.4814, 0.3416, 0.7258], ["O", 0.8513, 0.4243, 0.849], ["O", 0.2911, 0.7617, 0.9045], ["O", 0.4773, 0.2755, 0.841], ["O", 0.9342, 0.5479, 0.7849], ["O", 0.7897, 0.0517, 0.7942], ["O", 0.6973, 0.657, 0.7267], ["Sc", 0.1451, 0.0362, 0.8814], ["O", 0.826, 0.6558, 0.6746], ["N", 0.6663, 0.1603, 0.7351], ["Hf", 0.6813, 0.5091, 0.9341], ["O", 0.2871, 0.4523, 0.7296], ["O", 0.9746, 0.9858, 0.6737], ["N", 0.241, 0.9924, 0.8449], ["O", 0.6127, 0.837, 0.9082], ["Sc", 0.343, 0.3611, 0.9322], ["Hf", 0.6468, 0.4839, 0.702], ["O", 0.8716, 0.9756, 0.7271], ["N", 0.9404, 0.2391, 0.7393], ["Sc", 0.3682, 0.3641, 0.7613], ["Hf", 0.4185, 0.7882, 0.766], ["Hf", 0.0122, 0.877, 0.8142], ["O", 0.6703, 0.8198, 0.6725], ["O", 0.2431, 0.5964, 0.8515], ["Hf", 0.2775, 0.2034, 0.8214], ["O", 0.8397, 0.1673, 0.6738], ["O", 0.0637, 0.0478, 0.7887], ["Sc", 0.1107, 0.6561, 0.9257], ["O", 0.1081, 0.8038, 0.9579], ["Hf", 0.9965, 0.1847, 0.8091], ["O", 0.8153, 0.676, 0.9617], ["Sc", 0.6787, 0.1822, 0.6898], ["O", 0.0141, 0.5057, 0.96], ["Hf", 0.8789, 0.6247, 0.87], ["O", 0.9905, 0.9915, 0.9601], ["O", 0.8708, 0.1902, 0.9597], ["Sc", 0.3542, 0.5577, 0.8148], ["Hf", 0.8123, 0.8241, 0.6969], ["O", 0.3333, 0.0242, 0.73], ["Sc", 0.8011, 0.2104, 0.8666], ["O", 0.7729, 0.6917, 0.9044], ["Sc", 0.9821, 0.6322, 0.6982], ["O", 0.5137, 0.5079, 0.9587], ["O", 0.4891, 0.4694, 0.6733], ["Sc", 0.6024, 0.9591, 0.8216], ["O", 0.1741, 0.2319, 0.9035], ["O", 0.5044, 0.0118, 0.6735], ["O", 0.0407, 0.5189, 0.6733], ["O", 0.5178, 0.3831, 0.9072], ["Hf", 0.9566, 0.822, 0.9321], ["O", 0.0471, 0.5183, 0.7331], ["O", 0.4973, 0.5217, 0.7862], ["O", 0.5663, 0.6877, 0.8591], ["Sc", 0.9956, 0.161, 0.7024], ["Hf", 0.1035, 0.688, 0.7626], ["O", 0.8501, 0.5151, 0.9105], ["Hf", 0.7606, 0.0472, 0.7501], ["O", 0.8386, 0.7743, 0.7912], ["O", 0.9584, 0.3405, 0.7914], ["O", 0.8043, 0.4695, 0.7205], ["O", 0.1735, 0.1678, 0.7251], ["Hf", 0.0021, 0.1531, 0.9323], ["O", 0.6645, 0.324, 0.7801], ["Sc", 0.0383, 0.5027, 0.8217], ["O", 0.5169, 0.7593, 0.8034], ["Hf", 0.7548, 0.8507, 0.8777], ["O", 0.3374, 0.7077, 0.6723], ["N", 0.2893, 0.7484, 0.7292], ["O", 0.1692, 0.3286, 0.6746], ["O", 0.3436, 0.0839, 0.8998], ["Sc", 0.4627, 0.0991, 0.8628], ["Hf", 0.437, 0.7233, 0.8874], ["Sc", 0.4948, 0.1394, 0.7597], ["O", 0.9446, 0.9725, 0.905], ["O", 0.489, 0.016, 0.9574], ["Hf", 0.501, 0.1629, 0.9312], ["O", 0.0833, 0.1078, 0.8428], ["Hf", 0.676, 0.3608, 0.8236], ["O", 0.9051, 0.2159, 0.9038], ["Sc", 0.1482, 0.996, 0.7494], ["O", 0.4879, 0.9767, 0.7837], ["O", 0.322, 0.1519, 0.6708], ["Sc", 0.2189, 0.5583, 0.7005], ["Sc", 0.661, 0.7037, 0.7716], ["O", 0.0081, 0.3083, 0.8456], ["O", 0.7577, 0.0094, 0.8545], ["O", 0.4409, 0.8937, 0.8563], ["Sc", 0.5055, 0.4759, 0.8676], ["O", 0.3664, 0.5214, 0.9012], ["N", 0.0655, 0.7939, 0.8961], ["Sc", 0.8763, 0.3568, 0.9312], ["O", 0.1483, 0.8139, 0.673], ["O", 0.1667, 0.3128, 0.9583], ["Hf", 0.3179, 0.2931, 0.6951], ["O", 0.324, 0.3907, 0.8461], ["O", 0.6908, 0.5282, 0.8476], ["Hf", 0.2192, 0.8064, 0.8631], ["O", 0.3608, 0.2033, 0.9568], ["N", 0.2039, 0.3262, 0.7931], ["O", 0.3533, 0.1871, 0.7808], ["N", 0.6796, 0.3394, 0.9547], ["O", 0.1473, 0.8644, 0.7843], ["N", 0.2276, 0.6146, 0.7868], ["Hf", 0.3231, 0.8919, 0.6972], ["O", 0.0414, 0.7894, 0.7295], ["O", 0.0703, 0.4811, 0.9043], ["O", 0.6621, 0.3411, 0.6718]]}, "definitions": "The barrier for holes is the channel's valence edge less the insulator's, and that for electrons is the insulator's conduction edge less the channel's. By our own rule, the glass's valence edge passes over one filled level for every 20 anions, which in oxides usually puts it 0.2 to 0.7 eV under the highest, and with nitrogen can put it further. Its conduction edge passes over up to as many empty levels that are spread over fewer than ten atoms.", "run_times": ["r²SCAN and HSE06 on the channel's crystal (4 atoms): 11 s on 16 vCPUs (Intel Xeon).", "melt, quench and vibrations of the glass with PET-MAD, 6 runs (101 atoms): 1,598 to 2,360 s each on 4 vCPUs (AMD EPYC).", "r²SCAN relaxation of the glass in the DFT code, 6 runs (101 atoms): 128 to 354 s each on 16 vCPUs (AMD EPYC, Intel Xeon).", "levels of the glass in the DFT code, once with HSE06 and twice with dielectric-dependent PBE0, 6 runs (101 atoms): 364 to 923 s each on 16 vCPUs (AMD EPYC, Intel Xeon).", "melt and quench of the insulator on the channel with PET-MAD, 10 runs (283 atoms): 677 to 1,950 s each on 16 vCPUs (AMD EPYC, Intel Xeon).", "r²SCAN relaxation of the stack in the DFT code, 10 runs (373 atoms): 375 to 1,369 s each on 16 vCPUs (AMD EPYC, Intel Xeon)."]}